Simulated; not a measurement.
{"formula": "PbTe", "space_group": "P6_3/mmc", "property": "spin–orbit splittings at the band edges", "method": {"name": "r²SCAN with spin–orbit coupling", "program": "dft", "known_error": "In our tests on 11 semiconductors with no atom heavier than tellurium, r²SCAN's split-off energies were typically 5% under the measured ones (in Carrier and Wei, arXiv:cond-mat/0403409), while its gaps are usually too narrow, and its spin splittings have had only one test against measurement (Sakano et al., arXiv:1205.3005)."}, "notes": ["The bands, and so the gap, were made self-consistent with spin–orbit coupling, with no atom moved.", "The remaining notes are on the crystal's structure and ground state.", "Without spin–orbit coupling, the gap in r²SCAN+rVV10 of a compound of Pb, Bi or Po can be far wider than the real one, as it is in PbTe and Bi₂Te₃.", "With spin–orbit coupling a gap in r²SCAN+rVV10 is usually too narrow, so it needn't be nearer the real one than the gap without."], "values": {"r²SCAN_gap_without_the_coupling_eV": 0.37, "r²SCAN_gap_with_the_coupling_eV": 0.0}, "measured": ["Measured on PbTe (rock-salt, Fm-3m): band gap 0.3 eV.", "Measured on PbTe (phase not stated): band gap 0.31 eV (298 K, direct, at L point).", "Measured on PbTe (phase not stated): band gap 0.32 eV (290 K, direct, at L point)."], "structure": {"cell": {"a": 4.503, "c": 7.903}, "sites": [["Pb", "2a", 0, 0, 0], ["Te", "2c", "1/3", "2/3", 0.25]], "relaxed_in": "r²SCAN+rVV10", "starting_structure": "a calculated one from the Materials Project"}, "ground_state": {"method": "r²SCAN+rVV10", "program": "dft", "energy_above_hull_meV_per_atom": 44, "magnetic_order": "none"}, "notes_on_the_results": {"notes": ["With the coupling any gap is under 0.05 eV in this functional, so there are no band edges to tell of.", "The remaining notes are on the crystal's structure and ground state.", "The crystal lies 44 meV per atom above another structure of this formula, a measured one (COD 9011358) in space group Fm-3m."]}, "run_times": {"this_property": ["r²SCAN single point, 2 runs (4 atoms): 5 s (75 k-points) and 6 s (320 k-points) on 4 vCPUs (AMD EPYC).", "r²SCAN single point with band energies, 2 runs (4 atoms, 196 k-points): 8 s (bands at 20 k-points) and 11 s (bands at 90 k-points) on 4 vCPUs (AMD EPYC).", "r²SCAN+SOC single point with band energies (4 atoms, 144 k-points, with a search for the band edges over many further k-points): 7 s on 16 vCPUs (AMD EPYC).", "Together these used 3.9 vCPU-minutes."]}}